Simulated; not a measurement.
{"formula": "YSi", "space_group": "Cmcm", "property": "optical response and colour of a metal", "method": {"name": "r²SCAN", "program": "dft", "known_error": "In our tests on 21 metals, its reflectance near 633 nm missed the measured one by 4 percentage points in the median, but by 19 to 28 in copper, TiN and AuAl₂, and in an earlier test by 38 in VN."}, "notes": ["The spectrum is that of independent particles, without local fields or spin–orbit coupling. The free electrons' damping isn't calculated, but taken as 0.1 eV. The transitions between bands are smeared by 0.1 eV, and their lifetimes, which would smooth peaks and dips, are left out.", "A reflectance is a flat surface's at normal incidence, and the colour is that of its mirror reflection in daylight. They and ε are means over polarisations. The film is free-standing and has that mean ε, and the sunlight is AM1.5G. The sphere is far smaller than the wavelength, and a value for a range is a mean over photon energy.", "The lowest plasmon is taken as the first energy at which ε₁ rises through zero with an ε₂ under 2, or under 5 if that zero is sharp. The strongest peak of energy loss can lie far higher. Over 8 eV ε₁ often grazes zero, so the plasmon can be many eV wide, and another zero could have counted. Its energy hasn't been tested against measurement.", "The remaining notes are on the crystal's structure and ground state.", "A crystal with this formula and space group has been made, but this one began from another, predicted structure, and needn't have the same arrangement of atoms."], "caution": "The crystal's structure or ground state is in some doubt; see the notes after the results.", "values": {"unscreened_plasma_energy_of_free_electrons_eV": 3.24, "least_unscreened_plasma_energy_over_polarisations_eV": 2.59, "polarisation_of_plasmon_and_onset": "along c", "lowest_plasmon_eV": 14.98, "interband_onset_eV": null, "reflectance_percent": {"450 nm": 44, "550 nm": 43, "633 nm": 42, "650 nm": 42}, "permittivity_at_633_nm": {"ε1": 5.6, "ε2": 13}, "interband_ε2": {"0.5 eV": 49, "0.75 eV": 28, "1 eV": 15, "1.25 eV": 15, "1.5 eV": 15, "2 eV": 13, "3 eV": 14, "5 eV": 9.8}, "colour_CIELAB": {"L*": 71, "a*": 0, "b*": -2, "C*": 2}, "sunlight_absorbed_by_an_opaque_piece_percent": 52, "daylight_through_a_10_nm_film_percent": 31, "width_of_hyperbolic_range_eV": 0.0, "absorption_of_a_small_sphere_in_water_um2_per_um3": {"400 to 700 nm": 14, "700 to 1350 nm": 7.2}, "mean_interband_ε2_from_800_to_2500_nm": 22}, "structure": {"cell": {"a": 4.307, "b": 12.82, "c": 6.32}, "sites": [["Y", "4c", 0, 0.0497, 0.25], ["Y", "4c", 0, 0.7764, 0.25], ["Si", "8f", 0, 0.4038, 0.0558]], "relaxed_in": "r²SCAN", "starting_structure": "a guess, made by putting other elements into another crystal's structure, and relaxing or resizing it with learned potentials"}, "ground_state": {"method": "r²SCAN", "program": "dft", "energy_above_hull_meV_per_atom": 29, "magnetic_order": "none"}, "notes_on_the_results": {"notes": ["The free electrons' plasma energy is 3.24 eV (2.6 along a, 3.4 along b and 3.6 along c). The plasmon is given for light polarised along c, where the crystal conducts best. That polarisation's ε₁ first rises through zero at 1.33 eV, but with an ε₂ of 14 that is too damped to count as a plasmon. The lowest zero that is sharp, or has little loss, is the plasmon at 14.98 eV.", "For light polarised along c, the ε₂ of the transitions between bands is already over 1 at 0.3 eV, the lowest energy that is looked at, so no onset is given. A clear window, in which it stays under 1 just above the plasmon, is looked for only where the plasmon lies under 5 eV.", "At 633 nm, depending on the polarisation, it reflects 41% along a, 40% along b and 46% along c, a contrast of 6 points.", "The absorption of a small sphere of it in water has no strong, clear peak between 0.5 and 5 eV, but rises to 52 μm² per μm³ by 5 eV. The sphere's plasmon needs ε₁ near −3.5 and a small ε₂.", "From 3.88 eV to 4.65 eV, ε₁ is negative for one polarisation and positive for another, and that is the widest of several such stretches. But to count as hyperbolic it has to be larger in size than ε₂ in both, and no such range is 0.05 eV wide. Within that stretch it comes nearest at 4.32 eV, where ε is 1.2 + 13i along a, −1.1 + 12i along b and −0.79 + 12i along c.", "The remaining notes are on the crystal's structure and ground state.", "The crystal lies 29 meV per atom above another structure of this formula, one from the Materials Project in space group Cmcm too but with its atoms arranged differently."]}, "run_times": {"this_property": ["r²SCAN single point with independent-particle optics (8 atoms, 360 k-points, 180-point k-mesh for the optics, 102 bands, k·p interpolation between the k-points): 52 s on 4 vCPUs (AMD EPYC)."]}}